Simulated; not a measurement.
{"series": "PhEt* → cyclo[C(CHCH3)CHCHCHCHCH]* + H* (PhEt is ethylbenzene, C8H10), on the clean faces of conductors", "what_changes": "the face", "about": "These values are gathered from the members' own records, and the series may have further members that aren't given here. A pair of members is compared in the methods that have both. The methods disagree on it if two put it in opposite orders, each by more than any stated margin, and it's otherwise too close to tell if one is within that margin. Signs are counted likewise. A percentage is null where the mean size is within the margin. Agreement between methods doesn't show that they're right.", "quantities": [{"quantity": "the reaction's energy, in eV", "methods_and_checks": ["Plane-wave PAW DFT. rev-vdW-DF2 made the structures and vibrations, from starts that learned potentials proposed, and r²SCAN+rVV10, optB88-vdW and RPBE are single points on those structures. optB88-vdW is close kin to rev-vdW-DF2, so their agreement shows little, and RPBE has no dispersion, so it binds large fragments too weakly. A star marks what is adsorbed. Each fragment is alone in its cell on a clean face, where a film that grows is crowded and rough. Energies are electronic, with no zero-point energy unless they say so. Against 9 binding energies of H, O and small molecules on Ru, Rh and Ir, derived from measurements, the mean absolute error was 0.33 eV (29% of the mean size) in rev-vdW-DF2, 0.49 (43%) in r²SCAN+rVV10, 0.33 (29%) in optB88-vdW and 0.29 (25%) in RPBE. In rev-vdW-DF2, all of them were too strong. RPBE's error is mostly that of NH₃ and two alkanes, which it binds too weakly or not at all. In rev-vdW-DF2, 7 differences between them of over 0.2 eV (0.61 on average) were 25% off, and 100% had the right sign. So rev-vdW-DF2 missed our pass mark (0.2 eV and 25%, with differences under 50% off and 85% right in sign). Trends between faces are barely tested. No measured case had a halogen, a precursor or a large ligand, or was on Mo or a compound."], "members": [{"member": "Mo(110)", "rev-vdW-DF2": -0.7, "r²SCAN+rVV10": -0.85, "optB88-vdW": -0.59, "RPBE": -0.3}, {"member": "Mo(111)", "rev-vdW-DF2": -0.53, "r²SCAN+rVV10": -0.59, "optB88-vdW": -0.57, "RPBE": -0.5}, {"member": "Mo(321)", "rev-vdW-DF2": -0.94, "r²SCAN+rVV10": -1.07, "optB88-vdW": -0.92, "RPBE": -0.8}, {"member": "Ru(0001)", "rev-vdW-DF2": -0.61, "r²SCAN+rVV10": -0.72, "optB88-vdW": -0.54, "RPBE": -0.3}, {"member": "Ru(10-11)", "rev-vdW-DF2": -0.63, "r²SCAN+rVV10": -0.69, "optB88-vdW": -0.63, "RPBE": -0.51}], "agreement": {"margin": 0.05, "all methods but RPBE": {"on_each_member's_sign": {"agree": 5, "disagree": 0}, "on_each_pair's_order": {"agree": 5, "disagree": 0, "too_close_to_tell": 5}}, "all methods": {"on_each_member's_sign": {"agree": 5, "disagree": 0}, "on_each_pair's_order": {"agree": 4, "disagree": 3, "too_close_to_tell": 3}}, "r²SCAN+rVV10 against rev-vdW-DF2": {"on_each_member's_sign": {"agree": 5, "disagree": 0}, "on_each_pair's_order": {"agree": 9, "disagree": 0, "too_close_to_tell": 1}, "mean_difference": -0.102, "mean_absolute_difference_as_percent_of_the_mean_size": 15.0, "mean_absolute_difference_in_changes_between_members_as_percent_of_their_mean_size": 27.5}, "optB88-vdW against rev-vdW-DF2": {"on_each_member's_sign": {"agree": 5, "disagree": 0}, "on_each_pair's_order": {"agree": 5, "disagree": 0, "too_close_to_tell": 5}, "mean_difference": 0.032, "mean_absolute_difference_as_percent_of_the_mean_size": 7.0, "mean_absolute_difference_in_changes_between_members_as_percent_of_their_mean_size": 40.7}, "RPBE against rev-vdW-DF2": {"on_each_member's_sign": {"agree": 5, "disagree": 0}, "on_each_pair's_order": {"agree": 4, "disagree": 3, "too_close_to_tell": 3}, "mean_difference": 0.2, "mean_absolute_difference_as_percent_of_the_mean_size": 29.3, "mean_absolute_difference_in_changes_between_members_as_percent_of_their_mean_size": 102.2}}}, {"quantity": "the barrier, as the rise from the reactants to the highest of them, the top and the products, in eV", "methods_and_checks": ["Plane-wave PAW DFT. rev-vdW-DF2 made the structures and vibrations, from starts that learned potentials proposed, and r²SCAN+rVV10, optB88-vdW and RPBE are single points on those structures. optB88-vdW is close kin to rev-vdW-DF2, so their agreement shows little, and RPBE has no dispersion, so it binds large fragments too weakly. A star marks what is adsorbed. Each fragment is alone in its cell on a clean face, where a film that grows is crowded and rough. Energies are electronic, with no zero-point energy unless they say so. Against 15 barriers of small molecules on Ru, Rh, Ir and NiAl, derived from measurements (three are those of functionals that match molecular beams, one of them RPBE), the mean absolute error was 0.41 eV (46% of the mean size) in rev-vdW-DF2, 0.50 (55%) in r²SCAN+rVV10, 0.35 (39%) in optB88-vdW and 0.16 (18%) in RPBE. On average rev-vdW-DF2 put the 7 from the gas 0.56 eV (77%) too low, the 5 splittings on the surface 0.29 eV (31%) too low and the 3 recombinations 0.28 eV (22%) too high. In rev-vdW-DF2, 29 differences between them of over 0.2 eV (0.87 on average) were 58% off, and 86% had the right sign. So rev-vdW-DF2 missed our pass mark (0.2 eV and 25%, with differences under 50% off and 85% right in sign). RPBE met it. Trends between faces are barely tested. No measured case had a halogen, a precursor or a large ligand, or was on Mo or a silicide."], "members": [{"member": "Mo(110)", "rev-vdW-DF2": 0.19, "r²SCAN+rVV10": 0.17, "optB88-vdW": 0.24, "RPBE": 0.37}, {"member": "Mo(111)", "rev-vdW-DF2": 0.26, "r²SCAN+rVV10": 0.27, "optB88-vdW": 0.3, "RPBE": 0.33}, {"member": "Mo(321)", "rev-vdW-DF2": 0.18, "r²SCAN+rVV10": 0.19, "optB88-vdW": 0.19, "RPBE": 0.29}, {"member": "Ru(0001)", "rev-vdW-DF2": 0.17, "r²SCAN+rVV10": 0.13, "optB88-vdW": 0.24, "RPBE": 0.4}, {"member": "Ru(10-11)", "rev-vdW-DF2": 0.11, "r²SCAN+rVV10": 0.09, "optB88-vdW": 0.17, "RPBE": 0.22}], "agreement": {"margin": 0.05, "all methods but RPBE": {"on_each_member's_sign": {"agree": 5, "disagree": 0}, "on_each_pair's_order": {"agree": 5, "disagree": 0, "too_close_to_tell": 5}}, "all methods": {"on_each_member's_sign": {"agree": 5, "disagree": 0}, "on_each_pair's_order": {"agree": 2, "disagree": 2, "too_close_to_tell": 6}}, "r²SCAN+rVV10 against rev-vdW-DF2": {"on_each_member's_sign": {"agree": 5, "disagree": 0}, "on_each_pair's_order": {"agree": 6, "disagree": 0, "too_close_to_tell": 4}, "mean_difference": -0.012, "mean_absolute_difference_as_percent_of_the_mean_size": 11.0, "mean_absolute_difference_in_changes_between_members_as_percent_of_their_mean_size": 40.6}, "optB88-vdW against rev-vdW-DF2": {"on_each_member's_sign": {"agree": 5, "disagree": 0}, "on_each_pair's_order": {"agree": 6, "disagree": 0, "too_close_to_tell": 4}, "mean_difference": 0.046, "mean_absolute_difference_as_percent_of_the_mean_size": 25.3, "mean_absolute_difference_in_changes_between_members_as_percent_of_their_mean_size": 43.7}, "RPBE against rev-vdW-DF2": {"on_each_member's_sign": {"agree": 5, "disagree": 0}, "on_each_pair's_order": {"agree": 4, "disagree": 1, "too_close_to_tell": 5}, "mean_difference": 0.14, "mean_absolute_difference_as_percent_of_the_mean_size": 76.9, "mean_absolute_difference_in_changes_between_members_as_percent_of_their_mean_size": 121.9}}}]}